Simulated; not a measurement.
{"formula": "C15H6CuN7S", "space_group": "Pmn2_1", "property": "electric field gradients and quadrupole couplings", "method": {"name": "r²SCAN+rVV10", "program": "dft", "known_error": "In our tests on 74 crystals, 83 quadrupole couplings of various elements lay typically 10% from the measured ones, and within 25% four times in five, though small ones can be far off."}, "notes": ["The gradients are for atoms at rest. Vzz is the tensor's principal value of largest size. A coupling is the size of eQVzz/h, for the isotope's tabulated quadrupole moment Q (Stone, IAEA, INDC(NDS)-0833, 2021). A site's number counts its element's sites in the structure's order.", "Our tests had no ²H, and no ¹⁴N in a molecule. Where water or a CH₃, NH₃ or NH₄ group turns, a measured coupling is an average, and can be far smaller.", "The remaining notes are on the crystal's structure and ground state.", "r²SCAN+rVV10 puts Cu's and Ag's filled d levels too high, so such a compound's gap is typically 0.6 to 1.1 eV too narrow, and can close."], "caution": "Some of these results are doubtful; see the notes after them.", "structure": {"cell": {"a": 22.631, "b": 6.051, "c": 5.285}, "sites": [["Cu", "2a", 0, 0.0507, -0.0098], ["C", "2a", 0, 0.5704, 0.182], ["C", "4b", 0.0868, 0.9434, 0.6056], ["C", "4b", 0.1061, 0.2767, 0.7984], ["C", "4b", 0.1323, 0.9763, 0.4323], ["C", "4b", 0.1441, 0.8159, 0.2438], ["C", "4b", 0.153, 0.3221, 0.6385], ["C", "4b", 0.1662, 0.171, 0.4483], ["C", "4b", 0.2126, 0.2089, 0.2724], ["N", "2a", 0, 0.7546, 0.112], ["N", "4b", 0.0733, 0.0924, 0.7832], ["N", "4b", 0.154, 0.6876, 0.0876], ["N", "4b", 0.2492, 0.2369, 0.1236], ["H", "4b", 0.0607, 0.7933, 0.5997], ["H", "4b", 0.0943, 0.3922, 0.9464], ["H", "4b", 0.1787, 0.4715, 0.6628], ["S", "2a", 0, 0.3208, 0.3006]], "relaxed_in": "r²SCAN+rVV10", "starting_structure": "a measured one from the Crystallography Open Database"}, "values": {"sites": {"Cu": {"Vzz_1e21_V_per_m2": 3.65, "asymmetry": 0.6, "Vzz_axis": "along c", "isotope": "63Cu", "quadrupole_coupling_size_MHz": 19.4, "highest_NQR_line_MHz": 10.3}, "C1": {"Vzz_1e21_V_per_m2": -2.92, "asymmetry": 0.06}, "C2": {"Vzz_1e21_V_per_m2": 2.84, "asymmetry": 0.7}, "C3": {"Vzz_1e21_V_per_m2": 3.38, "asymmetry": 0.84}, "C4": {"Vzz_1e21_V_per_m2": -1.8, "asymmetry": 0.39}, "C5": {"Vzz_1e21_V_per_m2": -3.32, "asymmetry": 0.02}, "C6": {"Vzz_1e21_V_per_m2": 3.45, "asymmetry": 0.35}, "C7": {"Vzz_1e21_V_per_m2": -2.19, "asymmetry": 0.66}, "C8": {"Vzz_1e21_V_per_m2": -3.31, "asymmetry": 0.09}, "N1": {"Vzz_1e21_V_per_m2": -2.86, "asymmetry": 0.43, "isotope": "14N", "quadrupole_coupling_size_MHz": 1.41, "highest_NQR_line_MHz": 1.21}, "N2": {"Vzz_1e21_V_per_m2": -7.32, "asymmetry": 0.27, "isotope": "14N", "quadrupole_coupling_size_MHz": 3.62, "highest_NQR_line_MHz": 2.96}, "N3": {"Vzz_1e21_V_per_m2": -8.45, "asymmetry": 0.12, "isotope": "14N", "quadrupole_coupling_size_MHz": 4.18, "highest_NQR_line_MHz": 3.26}, "N4": {"Vzz_1e21_V_per_m2": -8.49, "asymmetry": 0.02, "isotope": "14N", "quadrupole_coupling_size_MHz": 4.19, "highest_NQR_line_MHz": 3.17}, "H1": {"Vzz_1e21_V_per_m2": 2.78, "asymmetry": 0.09, "isotope": "2H", "quadrupole_coupling_size_MHz": 0.192, "highest_NQR_line_MHz": 0.148}, "H2": {"Vzz_1e21_V_per_m2": 2.76, "asymmetry": 0.05, "isotope": "2H", "quadrupole_coupling_size_MHz": 0.191, "highest_NQR_line_MHz": 0.145}, "H3": {"Vzz_1e21_V_per_m2": 2.74, "asymmetry": 0.04, "isotope": "2H", "quadrupole_coupling_size_MHz": 0.189, "highest_NQR_line_MHz": 0.144}, "S": {"Vzz_1e21_V_per_m2": 21.6, "asymmetry": 0.22, "isotope": "33S", "quadrupole_coupling_size_MHz": 36.2, "highest_NQR_line_MHz": 18.3}}}, "ground_state": {"method": "r²SCAN+rVV10", "program": "dft", "energy_above_hull_meV_per_atom": 350, "magnetic_order": "none"}, "notes_on_the_results": {"notes": ["By Löwdin's projections, Cu's d orbitals hold 9.67 electrons, and dxy + dx²−y² − (dxz + dyz)/2 − dz² is −0.01, with z along the axis of Vzz. These counts move charge from anions to cations, so they compare only between sites with like neighbours, and to about 0.03 electron. A positive imbalance makes Vzz more positive, but uneven p orbitals, which aren't counted, often outweigh it.", "Where the asymmetry is near 1, Vzz's sign and axis say little."]}, "run_times": {"this_property": ["r²SCAN+rVV10 single point with electric field gradients (60 atoms, 60 k-points): 49 s on 16 vCPUs (AMD EPYC).", "r²SCAN+rVV10 single point (60 atoms, 60 k-points): 76 s on 16 vCPUs (AMD EPYC).", "Together these used 33 vCPU-minutes."]}}